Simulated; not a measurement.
{"formula": "Mn3O2F4", "space_group": "P2_1/c", "property": "a calculation that gave no result", "of": {"calculation": "magnetocrystalline anisotropy", "settings": {"functional": "r2SCAN", "self-consistent": false}}, "method": {"name": "magnetocrystalline anisotropy, for the crystal as relaxed in r²SCAN+U (U = 1.7 eV on Mn)", "program": "dft"}, "notes": ["The remaining notes are on the crystal's structure and ground state.", "r²SCAN+U can choose the wrong magnetic order, or give one to a crystal that really has none."], "caution": "The crystal's structure or ground state is in some doubt; see the notes after the results.", "structure": {"cell": {"a": 4.712, "b": 4.585, "c": 10.596, "beta": 114.76}, "sites": [["Mn", "2a", 0, 0, 0], ["Mn", "4e", 0.3606, 0.0216, 0.3248], ["O", "4e", 0.361, 0.6737, 0.6677], ["F", "4e", 0.0546, 0.7353, 0.3359], ["F", "4e", 0.3066, 0.1979, 0.486]], "relaxed_in": "r²SCAN+U (U = 1.7 eV on Mn)", "starting_structure": "a calculated one from the Materials Project"}, "ground_state": {"method": "r²SCAN+U", "program": "dft", "energy_above_hull_meV_per_atom": 34, "magnetic_order": "ferromagnetic", "kind_of_order_is_decided_in_this_method": false}, "notes_on_the_results": {"notes": ["The anisotropy is not settled, since the spins' response to spin–orbit coupling comes out unstable. An unstable response may be the method's fault, or the calculated collinear order may be no minimum.", "The remaining notes are on the crystal's structure and ground state.", "The crystal's relaxation began in space group P-1 with 18 atoms in the primitive cell, and ended within 0.03 Å of the higher symmetry of space group P2_1/c.", "The crystal comes out as a metal with its U, which suits insulators: a U favours moments, and an order of charges or orbitals that would open a gap can be missed."]}, "run_times": {"this_calculation": ["r²SCAN single point with force-theorem magnetic anisotropy, stopped by an error, 3 runs (18 atoms, 192 k-points, spin-polarised): 78 s to 2.4 min each on 16 vCPUs (AMD EPYC), summing to 5.0 min."]}}